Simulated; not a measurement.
{"material": "amorphous Sc₀.₆Si₀.₄O₁.₇ on GaN", "family": "amorphous insulators on GaN and silicon carbide", "design": {"channel": "GaN", "host": "Sc", "guest": "Si", "share": 0.4, "nitrogen": 0}, "what": "one periodic stack of amorphous Sc₀.₆Si₀.₄O₁.₇ and GaN(0001), with two interfaces", "formula": "Ga120Sc26H18N120O82Si17", "method": "Quenched from the melt with the learned potential PET-MAD, and partly relaxed in r²SCAN with the channel's inner planes held. The barriers use this stack's line-up, HSE06 edges for the channel, and dielectric-dependent PBE0 edges for the vibrating glass. The channel is two mirrored halves, whose backs are capped with hydrogen and face each other across a gap.", "check_against_measurements": {"summary": "Barriers for holes were compared with 18 photoemission values from three groups, mostly of simple oxides on GaN. A change of insulator within one group's values was 0.63 eV off, against 1.03 eV for predicting no change, but among the metal oxides alone it was hardly better than predicting no change. Barriers for electrons failed the same check (1.6 eV off, no better than no change), and oxynitrides, the interface's own dipole and the other properties are unchecked.", "properties": {"barrier for holes": {"bar": "missed, with an error in a change of 0.63 eV, where 0.5 was allowed and predicting no change gives 1.03", "least_change_taken_as_resolved": "0.65 eV"}}, "failed": {"barrier for electrons": "an error in a change of 1.63 eV, against a bar of 0.50 and 1.60 for predicting no change"}}, "known_limit": "Against 12 measured cases on GaN and SiC, ten of this method's conduction edges were within about 0.8 eV, as often high as low. MgO's was about 3 eV too low, and that of an oxide of Al and Ti 1.5 eV too high. So a change in the barrier for electrons between insulators was no better than predicting none.", "caveats": ["By our own rule, a cell is partly crystallised if its cations' strongest Bragg peak is over half a perfect crystal's. Glassy ones have 0.15 to 0.4 of it, and some lie between.", "The hybrid's gaps of these glasses can miss those of real films by about 2 eV either way. Silica's is 9.9 eV against a measured 8.9 (Afanas'ev and Stesmans, 2000), and MgO's barriers on GaN are 2.3 eV for holes and 0.1 for electrons, against a measured 1.2 and 2.8 (Supardan and colleagues, 2019)."], "quench_ps": 13.8, "partly_crystallised": false, "strongest_bragg_peak_of_the_cations": 0.147, "barriers_ev": {"electrons": 2.487, "holes": 1.4}, "r2scan_gap_at_one_k_point_ev": 2.275, "largest_force_left_ev_angstrom": 0.081, "structure_from_learned_potential": {"lattice_angstrom": [[9.567, 5.524, 0.0], [-9.567, 5.524, 0.0], [0.0, 0.0, 46.692]], "sites_fractional": [["Ga", 0.9964, 0.498, 0.6019], ["Ga", 0.1614, 0.8309, 0.603], ["Ga", 0.0025, 0.0066, 0.6029], ["Ga", 0.1638, 0.333, 0.5984], ["Ga", 0.33, 0.6629, 0.5961], ["Ga", 0.3301, 0.1693, 0.6023], ["Ga", 0.5037, 0.4981, 0.5978], ["Ga", 0.6603, 0.8276, 0.6012], ["Ga", 0.4923, 0.9923, 0.5989], ["Ga", 0.6562, 0.3211, 0.5997], ["Ga", 0.8338, 0.673, 0.6015], ["Ga", 0.8222, 0.162, 0.6044], ["N", 0.1599, 0.6645, 0.5865], ["N", 0.3277, 0.9995, 0.5884], ["N", 0.1648, 0.1673, 0.5865], ["N", 0.3353, 0.497, 0.5856], ["N", 0.4976, 0.83, 0.5858], ["N", 0.4958, 0.3279, 0.5859], ["N", 0.6684, 0.6681, 0.5855], ["N", 0.8301, 0.999, 0.5901], ["N", 0.6616, 0.1594, 0.586], ["N", 0.8273, 0.4975, 0.5903], ["N", 0.999, 0.8378, 0.5878], ["N", 0.9899, 0.328, 0.5879], ["Ga", 0.1647, 0.6668, 0.545], ["Ga", 0.3319, 0.0001, 0.546], ["Ga", 0.1665, 0.1661, 0.5452], ["Ga", 0.3338, 0.4991, 0.5442], ["Ga", 0.5008, 0.8335, 0.5444], ["Ga", 0.4989, 0.3317, 0.5447], ["Ga", 0.6676, 0.6676, 0.5446], ["Ga", 0.8335, 0.0005, 0.5467], ["Ga", 0.667, 0.1657, 0.5449], ["Ga", 0.8327, 0.5001, 0.5462], ["Ga", 0.0002, 0.8345, 0.546], ["Ga", 0.9974, 0.3321, 0.5458], ["N", 0.0, 0.5, 0.5316], ["N", 0.1667, 0.8333, 0.5316], ["N", 0.0, 0.0, 0.5316], ["N", 0.1667, 0.3333, 0.5316], ["N", 0.3333, 0.6667, 0.5316], ["N", 0.3333, 0.1667, 0.5316], ["N", 0.5, 0.5, 0.5316], ["N", 0.6667, 0.8333, 0.5316], ["N", 0.5, 0.0, 0.5316], ["N", 0.6667, 0.3333, 0.5316], ["N", 0.8333, 0.6667, 0.5316], ["N", 0.8333, 0.1667, 0.5316], ["Ga", 0.0, 0.5, 0.4897], ["Ga", 0.1667, 0.8333, 0.4897], ["Ga", 0.0, 0.0, 0.4897], ["Ga", 0.1667, 0.3333, 0.4897], ["Ga", 0.3333, 0.6667, 0.4897], ["Ga", 0.3333, 0.1667, 0.4897], ["Ga", 0.5, 0.5, 0.4897], ["Ga", 0.6667, 0.8333, 0.4897], ["Ga", 0.5, 0.0, 0.4897], ["Ga", 0.6667, 0.3333, 0.4897], ["Ga", 0.8333, 0.6667, 0.4897], ["Ga", 0.8333, 0.1667, 0.4897], ["N", 0.1667, 0.6667, 0.476], ["N", 0.3333, 1.0, 0.476], ["N", 0.1667, 0.1667, 0.476], ["N", 0.3333, 0.5, 0.476], ["N", 0.5, 0.8333, 0.476], ["N", 0.5, 0.3333, 0.476], ["N", 0.6667, 0.6667, 0.476], ["N", 0.8333, 1.0, 0.476], ["N", 0.6667, 0.1667, 0.476], ["N", 0.8333, 0.5, 0.476], ["N", 0.0, 0.8333, 0.476], ["N", 1.0, 0.3333, 0.476], ["Ga", 0.1667, 0.6667, 0.434], ["Ga", 0.3333, 1.0, 0.434], ["Ga", 0.1667, 0.1667, 0.434], ["Ga", 0.3333, 0.5, 0.434], ["Ga", 0.5, 0.8333, 0.434], ["Ga", 0.5, 0.3333, 0.434], ["Ga", 0.6667, 0.6667, 0.434], ["Ga", 0.8333, 1.0, 0.434], ["Ga", 0.6667, 0.1667, 0.434], ["Ga", 0.8333, 0.5, 0.434], ["Ga", 0.0, 0.8333, 0.434], ["Ga", 1.0, 0.3333, 0.434], ["N", 0.0, 0.5, 0.4203], ["N", 0.1667, 0.8333, 0.4203], ["N", 0.0, 0.0, 0.4203], ["N", 0.1667, 0.3333, 0.4203], ["N", 0.3333, 0.6667, 0.4203], ["N", 0.3333, 0.1667, 0.4203], ["N", 0.5, 0.5, 0.4203], ["N", 0.6667, 0.8333, 0.4203], ["N", 0.5, 0.0, 0.4203], ["N", 0.6667, 0.3333, 0.4203], ["N", 0.8333, 0.6667, 0.4203], ["N", 0.8333, 0.1667, 0.4203], ["Ga", 0.0, 0.5, 0.3784], ["Ga", 0.1667, 0.8333, 0.3784], ["Ga", 0.0, 0.0, 0.3784], ["Ga", 0.1667, 0.3333, 0.3784], ["Ga", 0.3333, 0.6667, 0.3784], ["Ga", 0.3333, 0.1667, 0.3784], ["Ga", 0.5, 0.5, 0.3784], ["Ga", 0.6667, 0.8333, 0.3784], ["Ga", 0.5, 0.0, 0.3784], ["Ga", 0.6667, 0.3333, 0.3784], ["Ga", 0.8333, 0.6667, 0.3784], ["Ga", 0.8333, 0.1667, 0.3784], ["N", 0.1667, 0.6667, 0.3647], ["N", 0.3333, 1.0, 0.3647], ["N", 0.1667, 0.1667, 0.3647], ["N", 0.3333, 0.5, 0.3647], ["N", 0.5, 0.8333, 0.3647], ["N", 0.5, 0.3333, 0.3647], ["N", 0.6667, 0.6667, 0.3647], ["N", 0.8333, 1.0, 0.3647], ["N", 0.6667, 0.1667, 0.3647], ["N", 0.8333, 0.5, 0.3647], ["N", 0.0, 0.8333, 0.3647], ["N", 1.0, 0.3333, 0.3647], ["H", 0.3333, 1.0, 0.3429], ["H", 0.1667, 0.1667, 0.3429], ["H", 0.3333, 0.5, 0.3429], ["H", 0.5, 0.8333, 0.3429], ["H", 0.6667, 0.6667, 0.3429], ["H", 0.6667, 0.1667, 0.3429], ["H", 0.8333, 0.5, 0.3429], ["H", 0.0, 0.8333, 0.3429], ["H", 1.0, 0.3333, 0.3429], ["Ga", 0.9976, 0.4944, 0.0013], ["Ga", 0.1673, 0.8281, 0.9996], ["Ga", 0.0049, 0.0025, 0.002], ["Ga", 0.1686, 0.3315, 0.0006], ["Ga", 0.3309, 0.6616, 0.0022], ["Ga", 0.3321, 0.1643, 0.9994], ["Ga", 0.501, 0.4979, 0.9994], ["Ga", 0.6641, 0.8265, 0.9989], ["Ga", 0.5057, 0.0004, 0.9974], ["Ga", 0.6679, 0.3346, 0.9986], ["Ga", 0.8345, 0.668, 0.0003], ["Ga", 0.8383, 0.1634, 0.0011], ["N", 0.1651, 0.6629, 0.0149], ["N", 0.3363, 0.9965, 0.0117], ["N", 0.1692, 0.1662, 0.0157], ["N", 0.3357, 0.4981, 0.0142], ["N", 0.4995, 0.8321, 0.0126], ["N", 0.5005, 0.3304, 0.0129], ["N", 0.6668, 0.6645, 0.0142], ["N", 0.8315, 0.9934, 0.0139], ["N", 0.6692, 0.1673, 0.0126], ["N", 0.8332, 0.4994, 0.0137], ["N", 0.0039, 0.8335, 0.0134], ["N", 0.0017, 0.331, 0.0145], ["Ga", 0.1663, 0.6663, 0.0561], ["Ga", 0.3341, 0.9996, 0.0546], ["Ga", 0.1674, 0.1669, 0.0563], ["Ga", 0.3339, 0.4993, 0.0557], ["Ga", 0.5006, 0.834, 0.055], ["Ga", 0.5001, 0.333, 0.055], ["Ga", 0.6665, 0.6666, 0.0555], ["Ga", 0.8328, 0.9987, 0.0556], ["Ga", 0.6667, 0.167, 0.0549], ["Ga", 0.833, 0.4997, 0.0555], ["Ga", 0.0007, 0.8332, 0.0555], ["Ga", 0.0006, 0.3331, 0.0559], ["N", 0.0, 0.5, 0.0693], ["N", 0.1667, 0.8333, 0.0693], ["N", 0.0, 0.0, 0.0693], ["N", 0.1667, 0.3333, 0.0693], ["N", 0.3333, 0.6667, 0.0693], ["N", 0.3333, 0.1667, 0.0693], ["N", 0.5, 0.5, 0.0693], ["N", 0.6667, 0.8333, 0.0693], ["N", 0.5, 0.0, 0.0693], ["N", 0.6667, 0.3333, 0.0693], ["N", 0.8333, 0.6667, 0.0693], ["N", 0.8333, 0.1667, 0.0693], ["Ga", 0.0, 0.5, 0.1112], ["Ga", 0.1667, 0.8333, 0.1112], ["Ga", 0.0, 0.0, 0.1112], ["Ga", 0.1667, 0.3333, 0.1112], ["Ga", 0.3333, 0.6667, 0.1112], ["Ga", 0.3333, 0.1667, 0.1112], ["Ga", 0.5, 0.5, 0.1112], ["Ga", 0.6667, 0.8333, 0.1112], ["Ga", 0.5, 0.0, 0.1112], ["Ga", 0.6667, 0.3333, 0.1112], ["Ga", 0.8333, 0.6667, 0.1112], ["Ga", 0.8333, 0.1667, 0.1112], ["N", 0.1667, 0.6667, 0.125], ["N", 0.3333, 1.0, 0.125], ["N", 0.1667, 0.1667, 0.125], ["N", 0.3333, 0.5, 0.125], ["N", 0.5, 0.8333, 0.125], ["N", 0.5, 0.3333, 0.125], ["N", 0.6667, 0.6667, 0.125], ["N", 0.8333, 1.0, 0.125], ["N", 0.6667, 0.1667, 0.125], ["N", 0.8333, 0.5, 0.125], ["N", 0.0, 0.8333, 0.125], ["N", 1.0, 0.3333, 0.125], ["Ga", 0.1667, 0.6667, 0.1669], ["Ga", 0.3333, 1.0, 0.1669], ["Ga", 0.1667, 0.1667, 0.1669], ["Ga", 0.3333, 0.5, 0.1669], ["Ga", 0.5, 0.8333, 0.1669], ["Ga", 0.5, 0.3333, 0.1669], ["Ga", 0.6667, 0.6667, 0.1669], ["Ga", 0.8333, 1.0, 0.1669], ["Ga", 0.6667, 0.1667, 0.1669], ["Ga", 0.8333, 0.5, 0.1669], ["Ga", 0.0, 0.8333, 0.1669], ["Ga", 1.0, 0.3333, 0.1669], ["N", 0.0, 0.5, 0.1806], ["N", 0.1667, 0.8333, 0.1806], ["N", 0.0, 0.0, 0.1806], ["N", 0.1667, 0.3333, 0.1806], ["N", 0.3333, 0.6667, 0.1806], ["N", 0.3333, 0.1667, 0.1806], ["N", 0.5, 0.5, 0.1806], ["N", 0.6667, 0.8333, 0.1806], ["N", 0.5, 0.0, 0.1806], ["N", 0.6667, 0.3333, 0.1806], ["N", 0.8333, 0.6667, 0.1806], ["N", 0.8333, 0.1667, 0.1806], ["Ga", 0.0, 0.5, 0.2225], ["Ga", 0.1667, 0.8333, 0.2225], ["Ga", 0.0, 0.0, 0.2225], ["Ga", 0.1667, 0.3333, 0.2225], ["Ga", 0.3333, 0.6667, 0.2225], ["Ga", 0.3333, 0.1667, 0.2225], ["Ga", 0.5, 0.5, 0.2225], ["Ga", 0.6667, 0.8333, 0.2225], ["Ga", 0.5, 0.0, 0.2225], ["Ga", 0.6667, 0.3333, 0.2225], ["Ga", 0.8333, 0.6667, 0.2225], ["Ga", 0.8333, 0.1667, 0.2225], ["N", 0.1667, 0.6667, 0.2362], ["N", 0.3333, 1.0, 0.2362], ["N", 0.1667, 0.1667, 0.2362], ["N", 0.3333, 0.5, 0.2362], ["N", 0.5, 0.8333, 0.2362], ["N", 0.5, 0.3333, 0.2362], ["N", 0.6667, 0.6667, 0.2362], ["N", 0.8333, 1.0, 0.2362], ["N", 0.6667, 0.1667, 0.2362], ["N", 0.8333, 0.5, 0.2362], ["N", 0.0, 0.8333, 0.2362], ["N", 1.0, 0.3333, 0.2362], ["H", 0.3333, 1.0, 0.258], ["H", 0.1667, 0.1667, 0.258], ["H", 0.3333, 0.5, 0.258], ["H", 0.5, 0.8333, 0.258], ["H", 0.6667, 0.6667, 0.258], ["H", 0.6667, 0.1667, 0.258], ["H", 0.8333, 0.5, 0.258], ["H", 0.0, 0.8333, 0.258], ["H", 1.0, 0.3333, 0.258], ["Si", 0.1751, 0.5003, 0.6495], ["O", 0.864, 0.5823, 0.9108], ["Sc", 0.6869, 0.5216, 0.9378], ["O", 0.7723, 0.846, 0.8306], ["Sc", 0.6642, 0.0857, 0.7644], ["O", 0.062, 0.7572, 0.7582], ["O", 0.324, 0.2144, 0.6407], ["Sc", 0.2496, 0.9367, 0.7623], ["O", 0.6588, 0.823, 0.9592], ["O", 0.9838, 0.693, 0.6974], ["O", 0.7636, 0.4222, 0.675], ["O", 0.8876, 0.1148, 0.7087], ["Si", 0.5289, 0.9595, 0.9256], ["Sc", 0.4563, 0.6241, 0.9343], ["Si", 0.6667, 0.6621, 0.6507], ["Si", 0.4372, 0.2601, 0.8494], ["Sc", 0.9401, 0.6616, 0.7933], ["O", 0.1395, 0.876, 0.8984], ["Sc", 0.748, 0.1253, 0.8739], ["O", 0.5207, 0.5167, 0.9604], ["O", 0.002, 0.3895, 0.7162], ["O", 0.7009, 0.2303, 0.8431], ["Si", 0.6921, 0.3215, 0.8162], ["O", 0.5742, 0.5058, 0.6348], ["O", 0.835, 0.6768, 0.9611], ["O", 0.3651, 0.0835, 0.7297], ["O", 0.177, 0.0494, 0.6851], ["Si", 0.4736, 0.501, 0.8841], ["O", 0.9034, 0.8836, 0.9139], ["O", 0.5553, 0.1113, 0.6861], ["O", 0.4437, 0.7946, 0.9185], ["O", 0.8422, 0.3011, 0.9011], ["Sc", 0.0274, 0.8513, 0.6692], ["O", 0.8974, 0.0797, 0.8649], ["Si", 0.1564, 0.6329, 0.9504], ["O", 0.2012, 0.2828, 0.7406], ["O", 0.3045, 0.2553, 0.8328], ["O", 0.4667, 0.3479, 0.8787], ["Sc", 0.5154, 0.0232, 0.8243], ["O", 0.2985, 0.6371, 0.9623], ["Sc", 0.577, 0.367, 0.6662], ["O", 0.7313, 0.2139, 0.7315], ["O", 0.4367, 0.6381, 0.7997], ["Sc", 0.7568, 0.2319, 0.9397], ["O", 0.6314, 0.6009, 0.6828], ["O", 0.708, 0.5726, 0.7334], ["O", 0.2054, 0.5534, 0.6825], ["O", 0.9451, 0.0692, 0.8069], ["O", 0.4889, 0.5687, 0.8513], ["O", 0.0153, 0.496, 0.9616], ["Si", 0.1834, 0.1635, 0.6607], ["Si", 0.6124, 0.1166, 0.653], ["O", 0.1488, 0.7747, 0.9602], ["Sc", 0.2163, 0.0075, 0.8214], ["O", 0.6025, 0.5908, 0.9063], ["O", 0.8241, 0.7357, 0.7798], ["O", 0.7658, 0.1484, 0.6431], ["Sc", 0.954, 0.5086, 0.6855], ["Sc", 0.4103, 0.4481, 0.8152], ["O", 0.7071, 0.8963, 0.742], ["O", 0.1839, 0.6162, 0.8046], ["O", 0.1803, 0.3131, 0.9622], ["O", 0.9602, 0.9877, 0.7504], ["Sc", 0.7981, 0.8965, 0.7834], ["Sc", 0.4928, 0.7617, 0.7331], ["Si", 0.8577, 0.9699, 0.7231], ["O", 0.1659, 0.3606, 0.6372], ["O", 0.8758, 0.8639, 0.7023], ["Sc", 0.5695, 0.7856, 0.8329], ["O", 0.3452, 0.9516, 0.7984], ["Sc", 0.2212, 0.4466, 0.7179], ["O", 0.6963, 0.0337, 0.9157], ["Sc", 0.9862, 0.7658, 0.9293], ["Sc", 0.3754, 0.7893, 0.6675], ["O", 0.228, 0.4008, 0.7937], ["Sc", 0.9709, 0.5041, 0.8931], ["Si", 0.1713, 0.1726, 0.9495], ["O", 0.5934, 0.9474, 0.8546], ["O", 0.4535, 0.5566, 0.7256], ["Si", 0.1639, 0.6883, 0.8339], ["O", 0.0578, 0.5714, 0.8558], ["O", 0.5649, 0.3588, 0.826], ["O", 0.4887, 0.357, 0.7054], ["O", 0.043, 0.0498, 0.6422], ["O", 0.8514, 0.1559, 0.9618], ["O", 0.1546, 0.1646, 0.9154], ["O", 0.5442, 0.0251, 0.9578], ["Sc", 0.0864, 0.1812, 0.7749], ["O", 0.0912, 0.7786, 0.8222], ["O", 0.0206, 0.0304, 0.9622], ["Si", 0.2752, 0.5652, 0.7861], ["O", 0.6208, 0.9309, 0.7971], ["O", 0.2166, 0.2885, 0.6843], ["O", 0.8215, 0.4616, 0.805], ["O", 0.6203, 0.7695, 0.6392], ["O", 0.3066, 0.639, 0.635], ["O", 0.9106, 0.1995, 0.7618], ["Si", 0.573, 0.5246, 0.7143], ["Si", 0.9136, 0.9962, 0.8382], ["O", 0.8309, 0.7185, 0.6413], ["O", 0.1506, 0.6374, 0.9156], ["O", 0.312, 0.793, 0.8497], ["O", 0.4541, 0.0168, 0.9043], ["O", 0.0493, 0.9819, 0.8465], ["O", 0.5054, 0.7911, 0.6939], ["O", 0.4875, 0.9522, 0.7392], ["O", 0.4941, 0.9656, 0.6391], ["O", 0.6854, 0.3505, 0.9584], ["O", 0.2975, 0.1505, 0.9611], ["Sc", 0.899, 0.7364, 0.7328], ["O", 0.3485, 0.5013, 0.9015], ["Si", 0.4384, 0.0105, 0.7112], ["Sc", 0.8252, 0.9709, 0.9408], ["Sc", 0.2948, 0.8317, 0.8924], ["O", 0.6171, 0.1915, 0.7932], ["O", 0.2782, 0.601, 0.7522], ["O", 0.1899, 0.0618, 0.7825], ["Si", 0.8863, 0.2383, 0.729], ["Sc", 0.0664, 0.0059, 0.8903], ["O", 0.5855, 0.235, 0.6363], ["Sc", 0.2867, 0.2038, 0.7153], ["O", 0.3132, 0.8791, 0.6952], ["O", 0.1402, 0.8191, 0.6414], ["O", 0.4002, 0.0995, 0.8482], ["O", 0.0263, 0.4961, 0.6421]]}, "structure_after_r2scan": {"lattice_angstrom": [[9.567, 5.524, 0.0], [-9.567, 5.524, 0.0], [0.0, 0.0, 46.692]], "sites_fractional": [["Ga", 0.9968, 0.4991, 0.6015], ["Ga", 0.1649, 0.8324, 0.6037], ["Ga", 0.0046, 0.0088, 0.603], ["Ga", 0.1648, 0.3358, 0.5988], ["Ga", 0.3322, 0.6652, 0.5969], ["Ga", 0.332, 0.1724, 0.6022], ["Ga", 0.5062, 0.5007, 0.5985], ["Ga", 0.6631, 0.8305, 0.6012], ["Ga", 0.4934, 0.9949, 0.5988], ["Ga", 0.6581, 0.3236, 0.5996], ["Ga", 0.8357, 0.6746, 0.6015], ["Ga", 0.8227, 0.1632, 0.6043], ["N", 0.1619, 0.6662, 0.5866], ["N", 0.3287, 0.0019, 0.5884], ["N", 0.1664, 0.1704, 0.5866], ["N", 0.3374, 0.4995, 0.5861], ["N", 0.4994, 0.8322, 0.5861], ["N", 0.4979, 0.3311, 0.586], ["N", 0.6704, 0.67, 0.5855], ["N", 0.8325, 0.0014, 0.5899], ["N", 0.6626, 0.1612, 0.5859], ["N", 0.8285, 0.4994, 0.5898], ["N", 0.0026, 0.8396, 0.5884], ["N", 0.9904, 0.3291, 0.5878], ["Ga", 0.1651, 0.6672, 0.5452], ["Ga", 0.3318, 0.0003, 0.546], ["Ga", 0.1667, 0.1666, 0.5453], ["Ga", 0.3341, 0.4995, 0.5445], ["Ga", 0.5009, 0.8336, 0.5446], ["Ga", 0.4991, 0.3323, 0.5448], ["Ga", 0.6677, 0.6676, 0.5447], ["Ga", 0.8338, 0.0009, 0.5467], ["Ga", 0.667, 0.1658, 0.5449], ["Ga", 0.8328, 0.5004, 0.5461], ["Ga", 0.001, 0.8349, 0.5463], ["Ga", 0.9974, 0.3321, 0.5458], ["N", 0.0, 0.5, 0.5316], ["N", 0.1667, 0.8333, 0.5316], ["N", 0.0, 0.0, 0.5316], ["N", 0.1667, 0.3333, 0.5316], ["N", 0.3333, 0.6667, 0.5316], ["N", 0.3333, 0.1667, 0.5316], ["N", 0.5, 0.5, 0.5316], ["N", 0.6667, 0.8333, 0.5316], ["N", 0.5, 0.0, 0.5316], ["N", 0.6667, 0.3333, 0.5316], ["N", 0.8333, 0.6667, 0.5316], ["N", 0.8333, 0.1667, 0.5316], ["Ga", 0.0, 0.5, 0.4897], ["Ga", 0.1667, 0.8333, 0.4897], ["Ga", 0.0, 0.0, 0.4897], ["Ga", 0.1667, 0.3333, 0.4897], ["Ga", 0.3333, 0.6667, 0.4897], ["Ga", 0.3333, 0.1667, 0.4897], ["Ga", 0.5, 0.5, 0.4897], ["Ga", 0.6667, 0.8333, 0.4897], ["Ga", 0.5, 0.0, 0.4897], ["Ga", 0.6667, 0.3333, 0.4897], ["Ga", 0.8333, 0.6667, 0.4897], ["Ga", 0.8333, 0.1667, 0.4897], ["N", 0.1667, 0.6667, 0.476], ["N", 0.3333, 1.0, 0.476], ["N", 0.1667, 0.1667, 0.476], ["N", 0.3333, 0.5, 0.476], ["N", 0.5, 0.8333, 0.476], ["N", 0.5, 0.3333, 0.476], ["N", 0.6667, 0.6667, 0.476], ["N", 0.8333, 1.0, 0.476], ["N", 0.6667, 0.1667, 0.476], ["N", 0.8333, 0.5, 0.476], ["N", 0.0, 0.8333, 0.476], ["N", 1.0, 0.3333, 0.476], ["Ga", 0.1667, 0.6667, 0.434], ["Ga", 0.3333, 1.0, 0.434], ["Ga", 0.1667, 0.1667, 0.434], ["Ga", 0.3333, 0.5, 0.434], ["Ga", 0.5, 0.8333, 0.434], ["Ga", 0.5, 0.3333, 0.434], ["Ga", 0.6667, 0.6667, 0.434], ["Ga", 0.8333, 1.0, 0.434], ["Ga", 0.6667, 0.1667, 0.434], ["Ga", 0.8333, 0.5, 0.434], ["Ga", 0.0, 0.8333, 0.434], ["Ga", 1.0, 0.3333, 0.434], ["N", 0.0, 0.5, 0.4203], ["N", 0.1667, 0.8333, 0.4203], ["N", 0.0, 0.0, 0.4203], ["N", 0.1667, 0.3333, 0.4203], ["N", 0.3333, 0.6667, 0.4203], ["N", 0.3333, 0.1667, 0.4203], ["N", 0.5, 0.5, 0.4203], ["N", 0.6667, 0.8333, 0.4203], ["N", 0.5, 0.0, 0.4203], ["N", 0.6667, 0.3333, 0.4203], ["N", 0.8333, 0.6667, 0.4203], ["N", 0.8333, 0.1667, 0.4203], ["Ga", 0.0, 0.5, 0.3784], ["Ga", 0.1667, 0.8333, 0.3784], ["Ga", 0.0, 0.0, 0.3784], ["Ga", 0.1667, 0.3333, 0.3784], ["Ga", 0.3333, 0.6667, 0.3784], ["Ga", 0.3333, 0.1667, 0.3784], ["Ga", 0.5, 0.5, 0.3784], ["Ga", 0.6667, 0.8333, 0.3784], ["Ga", 0.5, 0.0, 0.3784], ["Ga", 0.6667, 0.3333, 0.3784], ["Ga", 0.8333, 0.6667, 0.3784], ["Ga", 0.8333, 0.1667, 0.3784], ["N", 0.1667, 0.6667, 0.3647], ["N", 0.3333, 1.0, 0.3647], ["N", 0.1667, 0.1667, 0.3647], ["N", 0.3333, 0.5, 0.3647], ["N", 0.5, 0.8333, 0.3647], ["N", 0.5, 0.3333, 0.3647], ["N", 0.6667, 0.6667, 0.3647], ["N", 0.8333, 1.0, 0.3647], ["N", 0.6667, 0.1667, 0.3647], ["N", 0.8333, 0.5, 0.3647], ["N", 0.0, 0.8333, 0.3647], ["N", 1.0, 0.3333, 0.3647], ["H", 0.3333, 1.0, 0.3429], ["H", 0.1667, 0.1667, 0.3429], ["H", 0.3333, 0.5, 0.3429], ["H", 0.5, 0.8333, 0.3429], ["H", 0.6667, 0.6667, 0.3429], ["H", 0.6667, 0.1667, 0.3429], ["H", 0.8333, 0.5, 0.3429], ["H", 0.0, 0.8333, 0.3429], ["H", 1.0, 0.3333, 0.3429], ["Ga", 0.999, 0.4967, 0.0011], ["Ga", 0.168, 0.83, 0.9999], ["Ga", 0.0054, 0.0042, 0.0019], ["Ga", 0.1695, 0.3332, 0.0008], ["Ga", 0.3317, 0.6638, 0.0021], ["Ga", 0.3323, 0.1656, 0.9994], ["Ga", 0.502, 0.5003, 0.9992], ["Ga", 0.6655, 0.8289, 0.9988], ["Ga", 0.5067, 0.0031, 0.9976], ["Ga", 0.6688, 0.3368, 0.9985], ["Ga", 0.8353, 0.67, 0.0004], ["Ga", 0.839, 0.1656, 0.0012], ["N", 0.1659, 0.6648, 0.0149], ["N", 0.3371, 0.9984, 0.0119], ["N", 0.1697, 0.1676, 0.0157], ["N", 0.3366, 0.5003, 0.0141], ["N", 0.5006, 0.8342, 0.0126], ["N", 0.5011, 0.3323, 0.0127], ["N", 0.6678, 0.6667, 0.0142], ["N", 0.8326, 0.9955, 0.0139], ["N", 0.6704, 0.1697, 0.0127], ["N", 0.8345, 0.5016, 0.0136], ["N", 0.0048, 0.8355, 0.0135], ["N", 0.0028, 0.3333, 0.0145], ["Ga", 0.1663, 0.6665, 0.0561], ["Ga", 0.3342, 0.9999, 0.0546], ["Ga", 0.1674, 0.1671, 0.0563], ["Ga", 0.334, 0.4996, 0.0557], ["Ga", 0.5007, 0.8343, 0.055], ["Ga", 0.5002, 0.3333, 0.0548], ["Ga", 0.6666, 0.6668, 0.0554], ["Ga", 0.8328, 0.9989, 0.0556], ["Ga", 0.6668, 0.1674, 0.0549], ["Ga", 0.8331, 0.5, 0.0554], ["Ga", 0.0007, 0.8335, 0.0555], ["Ga", 0.0008, 0.3334, 0.0559], ["N", 0.0, 0.5, 0.0693], ["N", 0.1667, 0.8333, 0.0693], ["N", 0.0, 0.0, 0.0693], ["N", 0.1667, 0.3333, 0.0693], ["N", 0.3333, 0.6667, 0.0693], ["N", 0.3333, 0.1667, 0.0693], ["N", 0.5, 0.5, 0.0693], ["N", 0.6667, 0.8333, 0.0693], ["N", 0.5, 0.0, 0.0693], ["N", 0.6667, 0.3333, 0.0693], ["N", 0.8333, 0.6667, 0.0693], ["N", 0.8333, 0.1667, 0.0693], ["Ga", 0.0, 0.5, 0.1112], ["Ga", 0.1667, 0.8333, 0.1112], ["Ga", 0.0, 0.0, 0.1112], ["Ga", 0.1667, 0.3333, 0.1112], ["Ga", 0.3333, 0.6667, 0.1112], ["Ga", 0.3333, 0.1667, 0.1112], ["Ga", 0.5, 0.5, 0.1112], ["Ga", 0.6667, 0.8333, 0.1112], ["Ga", 0.5, 0.0, 0.1112], ["Ga", 0.6667, 0.3333, 0.1112], ["Ga", 0.8333, 0.6667, 0.1112], ["Ga", 0.8333, 0.1667, 0.1112], ["N", 0.1667, 0.6667, 0.125], ["N", 0.3333, 1.0, 0.125], ["N", 0.1667, 0.1667, 0.125], ["N", 0.3333, 0.5, 0.125], ["N", 0.5, 0.8333, 0.125], ["N", 0.5, 0.3333, 0.125], ["N", 0.6667, 0.6667, 0.125], ["N", 0.8333, 1.0, 0.125], ["N", 0.6667, 0.1667, 0.125], ["N", 0.8333, 0.5, 0.125], ["N", 0.0, 0.8333, 0.125], ["N", 1.0, 0.3333, 0.125], ["Ga", 0.1667, 0.6667, 0.1669], ["Ga", 0.3333, 1.0, 0.1669], ["Ga", 0.1667, 0.1667, 0.1669], ["Ga", 0.3333, 0.5, 0.1669], ["Ga", 0.5, 0.8333, 0.1669], ["Ga", 0.5, 0.3333, 0.1669], ["Ga", 0.6667, 0.6667, 0.1669], ["Ga", 0.8333, 1.0, 0.1669], ["Ga", 0.6667, 0.1667, 0.1669], ["Ga", 0.8333, 0.5, 0.1669], ["Ga", 0.0, 0.8333, 0.1669], ["Ga", 1.0, 0.3333, 0.1669], ["N", 0.0, 0.5, 0.1806], ["N", 0.1667, 0.8333, 0.1806], ["N", 0.0, 0.0, 0.1806], ["N", 0.1667, 0.3333, 0.1806], ["N", 0.3333, 0.6667, 0.1806], ["N", 0.3333, 0.1667, 0.1806], ["N", 0.5, 0.5, 0.1806], ["N", 0.6667, 0.8333, 0.1806], ["N", 0.5, 0.0, 0.1806], ["N", 0.6667, 0.3333, 0.1806], ["N", 0.8333, 0.6667, 0.1806], ["N", 0.8333, 0.1667, 0.1806], ["Ga", 0.0, 0.5, 0.2225], ["Ga", 0.1667, 0.8333, 0.2225], ["Ga", 0.0, 0.0, 0.2225], ["Ga", 0.1667, 0.3333, 0.2225], ["Ga", 0.3333, 0.6667, 0.2225], ["Ga", 0.3333, 0.1667, 0.2225], ["Ga", 0.5, 0.5, 0.2225], ["Ga", 0.6667, 0.8333, 0.2225], ["Ga", 0.5, 0.0, 0.2225], ["Ga", 0.6667, 0.3333, 0.2225], ["Ga", 0.8333, 0.6667, 0.2225], ["Ga", 0.8333, 0.1667, 0.2225], ["N", 0.1667, 0.6667, 0.2362], ["N", 0.3333, 1.0, 0.2362], ["N", 0.1667, 0.1667, 0.2362], ["N", 0.3333, 0.5, 0.2362], ["N", 0.5, 0.8333, 0.2362], ["N", 0.5, 0.3333, 0.2362], ["N", 0.6667, 0.6667, 0.2362], ["N", 0.8333, 1.0, 0.2362], ["N", 0.6667, 0.1667, 0.2362], ["N", 0.8333, 0.5, 0.2362], ["N", 0.0, 0.8333, 0.2362], ["N", 1.0, 0.3333, 0.2362], ["H", 0.3333, 1.0, 0.258], ["H", 0.1667, 0.1667, 0.258], ["H", 0.3333, 0.5, 0.258], ["H", 0.5, 0.8333, 0.258], ["H", 0.6667, 0.6667, 0.258], ["H", 0.6667, 0.1667, 0.258], ["H", 0.8333, 0.5, 0.258], ["H", 0.0, 0.8333, 0.258], ["H", 1.0, 0.3333, 0.258], ["Si", 0.1725, 0.5068, 0.6495], ["O", 0.8679, 0.5924, 0.9111], ["Sc", 0.6897, 0.5295, 0.9376], ["O", 0.7757, 0.8605, 0.8299], ["Sc", 0.6615, 0.1027, 0.7646], ["O", 0.0618, 0.7731, 0.7587], ["O", 0.3278, 0.2215, 0.6403], ["Sc", 0.2509, 0.9519, 0.7622], ["O", 0.6611, 0.8292, 0.9591], ["O", 0.9857, 0.7013, 0.6978], ["O", 0.7667, 0.4298, 0.6758], ["O", 0.8922, 0.1299, 0.7084], ["Si", 0.5314, 0.9719, 0.9258], ["Sc", 0.4632, 0.6379, 0.9348], ["Si", 0.677, 0.6707, 0.6508], ["Si", 0.4408, 0.2764, 0.85], ["Sc", 0.9408, 0.6812, 0.794], ["O", 0.141, 0.8855, 0.8987], ["Sc", 0.7543, 0.1405, 0.8737], ["O", 0.5229, 0.5232, 0.9603], ["O", 0.0035, 0.402, 0.7182], ["O", 0.7047, 0.2487, 0.8439], ["Si", 0.6955, 0.3392, 0.817], ["O", 0.5792, 0.5131, 0.6356], ["O", 0.8366, 0.6834, 0.9612], ["O", 0.3726, 0.1048, 0.7308], ["O", 0.1842, 0.0598, 0.6852], ["Si", 0.4813, 0.5183, 0.8844], ["O", 0.9048, 0.8923, 0.9136], ["O", 0.5502, 0.119, 0.6856], ["O", 0.4478, 0.807, 0.9186], ["O", 0.8498, 0.3151, 0.9009], ["Sc", 0.0383, 0.8609, 0.6704], ["O", 0.9011, 0.0907, 0.8649], ["Si", 0.1575, 0.6383, 0.9501], ["O", 0.2026, 0.2999, 0.7402], ["O", 0.3084, 0.2738, 0.8338], ["O", 0.4747, 0.3649, 0.8794], ["Sc", 0.5172, 0.0389, 0.8249], ["O", 0.2999, 0.6432, 0.9622], ["Sc", 0.5802, 0.3714, 0.6667], ["O", 0.7313, 0.2258, 0.7308], ["O", 0.4435, 0.6534, 0.7998], ["Sc", 0.7684, 0.2471, 0.9396], ["O", 0.6437, 0.6187, 0.6833], ["O", 0.7064, 0.5847, 0.7345], ["O", 0.1922, 0.5592, 0.6825], ["O", 0.9489, 0.0849, 0.8068], ["O", 0.4956, 0.5854, 0.8516], ["O", 0.0169, 0.5, 0.9613], ["Si", 0.1882, 0.1706, 0.6606], ["Si", 0.6105, 0.1199, 0.6529], ["O", 0.1485, 0.7786, 0.9605], ["Sc", 0.2215, 0.026, 0.8212], ["O", 0.6103, 0.6078, 0.9065], ["O", 0.8262, 0.7545, 0.7793], ["O", 0.7622, 0.1467, 0.6429], ["Sc", 0.9573, 0.5164, 0.6863], ["Sc", 0.4156, 0.4637, 0.8156], ["O", 0.7102, 0.9035, 0.7394], ["O", 0.1933, 0.6346, 0.8045], ["O", 0.1787, 0.3147, 0.9625], ["O", 0.9644, 0.0042, 0.7499], ["Sc", 0.7988, 0.915, 0.7824], ["Sc", 0.4952, 0.7785, 0.7304], ["Si", 0.864, 0.9842, 0.7222], ["O", 0.164, 0.3673, 0.6373], ["O", 0.8885, 0.8807, 0.7016], ["Sc", 0.5743, 0.8016, 0.8326], ["O", 0.3503, 0.9722, 0.7979], ["Sc", 0.2235, 0.465, 0.7188], ["O", 0.699, 0.0473, 0.9156], ["Sc", 0.9883, 0.7774, 0.9298], ["Sc", 0.3431, 0.8032, 0.6665], ["O", 0.2349, 0.4174, 0.7932], ["Sc", 0.9751, 0.5178, 0.8924], ["Si", 0.1707, 0.1752, 0.9496], ["O", 0.6004, 0.9648, 0.8541], ["O", 0.4557, 0.5727, 0.7235], ["Si", 0.1734, 0.7092, 0.8333], ["O", 0.0709, 0.5953, 0.8561], ["O", 0.5673, 0.3749, 0.8265], ["O", 0.4924, 0.3716, 0.7052], ["O", 0.0488, 0.0529, 0.6421], ["O", 0.8532, 0.1611, 0.962], ["O", 0.1545, 0.1703, 0.9155], ["O", 0.5461, 0.0326, 0.9583], ["Sc", 0.0895, 0.1958, 0.7749], ["O", 0.0987, 0.7972, 0.8216], ["O", 0.0201, 0.0318, 0.9621], ["Si", 0.2833, 0.5822, 0.7861], ["O", 0.624, 0.9478, 0.7963], ["O", 0.2193, 0.2964, 0.6835], ["O", 0.8252, 0.4807, 0.8062], ["O", 0.636, 0.7815, 0.6392], ["O", 0.3065, 0.6459, 0.6358], ["O", 0.9046, 0.2054, 0.7622], ["Si", 0.5762, 0.5387, 0.7139], ["Si", 0.917, 0.0094, 0.8377], ["O", 0.8403, 0.7213, 0.6413], ["O", 0.1537, 0.6466, 0.9155], ["O", 0.3219, 0.8158, 0.8488], ["O", 0.4544, 0.0274, 0.9047], ["O", 0.0513, 0.9926, 0.8459], ["O", 0.4814, 0.8039, 0.6915], ["O", 0.4884, 0.965, 0.7389], ["O", 0.4878, 0.9715, 0.639], ["O", 0.6899, 0.3584, 0.9584], ["O", 0.2963, 0.1524, 0.9612], ["Sc", 0.8992, 0.7482, 0.733], ["O", 0.3556, 0.5168, 0.9018], ["Si", 0.4361, 0.0238, 0.7116], ["Sc", 0.8258, 0.9791, 0.9403], ["Sc", 0.2965, 0.8425, 0.8924], ["O", 0.621, 0.2101, 0.7938], ["O", 0.2852, 0.6177, 0.7522], ["O", 0.1928, 0.0798, 0.7823], ["Si", 0.8858, 0.2485, 0.7294], ["Sc", 0.0672, 0.0144, 0.8897], ["O", 0.5906, 0.2426, 0.6363], ["Sc", 0.2891, 0.2197, 0.7154], ["O", 0.2993, 0.8949, 0.6978], ["O", 0.1613, 0.8252, 0.6429], ["O", 0.4027, 0.1156, 0.8485], ["O", 0.0238, 0.5019, 0.6415]]}, "definitions": "The barrier for holes is the channel's valence edge less the insulator's, and that for electrons is the insulator's conduction edge less the channel's. By our own rule, the glass's valence edge passes over one filled level for every 20 anions, which in oxides usually puts it 0.2 to 0.7 eV under the highest, and with nitrogen can put it further. Its conduction edge passes over up to as many empty levels that are spread over fewer than ten atoms.", "run_times": ["r²SCAN and HSE06 on the channel's crystal (4 atoms): 11 s on 16 vCPUs (Intel Xeon).", "melt, quench and vibrations of the glass with PET-MAD, 6 runs (108 atoms): 976 to 2,361 s each on 4 vCPUs (AMD EPYC, Intel Xeon).", "r²SCAN relaxation of the glass in the DFT code, 6 runs (108 atoms): 105 to 557 s each on 16 vCPUs (AMD EPYC, Intel Xeon).", "levels of the glass in the DFT code, once with HSE06 and twice with dielectric-dependent PBE0, 6 runs (108 atoms): 223 to 431 s each on 16 vCPUs (AMD EPYC).", "melt and quench of the insulator on the channel with PET-MAD, 10 runs (293 atoms): 768 to 1,494 s each on 16 vCPUs (AMD EPYC, Intel Xeon).", "r²SCAN relaxation of the stack in the DFT code, 10 runs (383 atoms): 377 to 1,167 s each on 16 vCPUs (AMD EPYC, Intel Xeon)."]}